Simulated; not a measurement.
{"conductor": "Al3Sc (L12)", "space_group": "Pm-3m (221)", "shape": "a free-standing wire along [100]", "atoms_in_the_bare_cut's_repeat": "Al90Sc30", "nominal_diameter_nm_at_r²SCAN's_lattice": 2.53, "series": ["The wires of Al3Sc (L12) along [100]"], "about": "The ballistic conductance counts the channels that are open along the current, with the atoms at rest. It's the most that this perfect periodic structure could pass, with ideal contacts, and isn't a resistivity: a real line conducts far less once it's longer than a mean free path, and roughness can scatter its surface's states most.", "method": "Plane-wave PAW DFT in VASP, in r²SCAN, PBEsol and RPBE, at 450 eV, with the datasets Al and Sc_sv, about 11 Å of vacuum and no dipole correction. The structure is r²SCAN's, and in PBEsol and RPBE it's scaled evenly to that method's own bulk volume, without being relaxed again. The self-consistent run, which gives the work function, has a Gaussian smearing of 0.06 eV, and k-points that span 60 Å or more. In its fixed potential we took the bands and their slopes at 48 k-points in r²SCAN, on a mesh that is 3 times as fine near the Fermi level. Our own script then continued each level linearly across its cell of that mesh, found the chemical potential at 300 K, and averaged the number of open channels over the electrons' energies. The bulk's values are calculated likewise, along the same direction. The nominal diameter and cross-section are those of a cylinder that holds the conductor's atoms at the bulk's mean volume for an atom. The excess energy is at 0 K, over as much of the bulk crystal as its atoms make. 1 fΩ m² is 10⁻¹⁵ Ω m², and one quantum is 77.5 µS.", "structure_found_by": "Of the round cuts of about this diameter through the crystal, we took the one that breaks the fewest bonds for its girth and keeps near the formula, by a count of bonds and not by DFT. It keeps r²SCAN's bulk lattice along its axis, in the shortest repeat. PBEsol relaxed all its atoms, both as cut and from a shaken start with no symmetry. The shaken one ended no lower, to within 27 meV, so r²SCAN then relaxed the other. Longer repeats and other packings weren't searched, so it needn't be the lowest form, and a real wire might reconstruct or break up. r²SCAN's relaxation has 0.1 eV of smearing, and k-points that span 40 Å or more. With those it also tried a start with parallel moments and one with mixed signs. No moment of 0.1 μB stayed that lowers the cell by 3 meV, so the final runs start with no spin.", "tests": "Our sums gave free electrons' exact conductance within 1% in one, two and three dimensions, but they can miscount at a node or a small gap, usually upwards, unless the mesh there is very fine. Several metals' bulk conductances are within about 1% of those that a second code, our DFT code, gave by another method, and CoSi's and CuAl2's within 3%. A finer mesh moved most tested bulks' by at most about 1%. In six wires, of Cu, Ru, Mo, NiAl, CoSi and NbAs, a cutoff of 600 eV, 5 Å more vacuum or denser k-points in the self-consistent run moved r²SCAN's conductance by at most 1.3%, its excess energy by 0.2% and its work function by 0.09 eV (2%). Two other settings matter more. ", "lab_check": "The conductance hasn't been checked against measurements. The work functions missed our check, on 24 clean faces of ten elements, in films of 1.5 nm or more, against Derry, Kern and Worth's recommended values (as arXiv:1902.07811 quotes them). On average r²SCAN's were 0.28 eV (5.9%) off, PBEsol's 0.20 eV (4.2%) and RPBE's 0.41 eV (8.7%), mostly too low, where our mark was 5%. Their changes between faces were 38 to 43% off, against a mark of 35%, though about 89% had the right sign.", "results": {"r²SCAN": {"ballistic_conductance_along": {"[100]": {"in_quanta_of_2e2_over_h": 23.4, "per_area_of_the_cross_section_per_fOhm_m2": 0.362, "the_bulk's_per_fOhm_m2": 0.581, "over_the_bulk's": 0.622, "quanta_with_the_chemical_potential_shifted_by_eV": {"-0.2": 25.0, "-0.1": 23.2, "+0.1": 23.7, "+0.2": 25.6}, "conductivity_over_the_bulk's_if_all_states_had_one_lifetime": 0.368}}, "density_of_states_at_the_chemical_potential_per_eV_and_atom_of_the_conductor": 0.315, "the_bulk's_density_of_states": 0.291, "work_function_eV": 3.88, "excess_energy_eV_per_atom": 0.271, "excess_energy_per_nominal_surface_J_m2": 1.61}, "PBEsol": {"lengths_scaled_by": 0.9967, "ballistic_conductance_along": {"[100]": {"in_quanta_of_2e2_over_h": 23.3, "per_area_of_the_cross_section_per_fOhm_m2": 0.362, "the_bulk's_per_fOhm_m2": 0.584, "over_the_bulk's": 0.62, "quanta_with_the_chemical_potential_shifted_by_eV": {"-0.2": 25.1, "-0.1": 23.3, "+0.1": 24.4, "+0.2": 25.1}, "conductivity_over_the_bulk's_if_all_states_had_one_lifetime": 0.356}}, "density_of_states_at_the_chemical_potential_per_eV_and_atom_of_the_conductor": 0.353, "the_bulk's_density_of_states": 0.31, "work_function_eV": 3.88, "excess_energy_eV_per_atom": 0.278, "excess_energy_per_nominal_surface_J_m2": 1.66}, "RPBE": {"lengths_scaled_by": 1.0122, "ballistic_conductance_along": {"[100]": {"in_quanta_of_2e2_over_h": 23.8, "per_area_of_the_cross_section_per_fOhm_m2": 0.36, "the_bulk's_per_fOhm_m2": 0.574, "over_the_bulk's": 0.627, "quanta_with_the_chemical_potential_shifted_by_eV": {"-0.2": 25.2, "-0.1": 23.6, "+0.1": 24.3, "+0.2": 25.1}, "conductivity_over_the_bulk's_if_all_states_had_one_lifetime": 0.361}}, "density_of_states_at_the_chemical_potential_per_eV_and_atom_of_the_conductor": 0.364, "the_bulk's_density_of_states": 0.328, "work_function_eV": 3.74, "excess_energy_eV_per_atom": 0.234, "excess_energy_per_nominal_surface_J_m2": 1.35}}, "agreement_on_the_conductance_per_area": {"[100]": {"range_across_methods_as_percent_of_their_mean": 1, "it_is": "below the bulk's in every method"}}, "inside_the_wire": {"about": "In r²SCAN. The shares of the conductance along [100] weigh each state by its projections on the atoms' spheres, which favour d orbitals.", "a_bond_joins_atoms_of_the_ideal_cut_within_A": 3.47, "percent_of_the_bulk's_bonds_lost": 11, "mean_change_in_a_bond's_length_percent": -0.4, "widest_distance_across_between_nuclei_A": 24.5, "percent_of_atoms_that_lost_a_bond": 37, "percent_of_the_conductance_on_those": 43}, "structure_in_r²SCAN": {"repeat_A": [[4.0866, 0.0, 0.0]], "currents'_directions": {"[100]": [1.0, 0.0, 0.0]}, "atoms_A": [["Sc", 0.0, 7.916, 14.45], ["Al", 2.043, 7.909, 16.479], ["Al", 0.0, 9.944, 16.478], ["Al", 2.043, 9.946, 14.443], ["Al", 0.0, 5.881, 16.475], ["Al", 2.043, 5.882, 14.447], ["Sc", 0.0, 7.905, 18.509], ["Al", 2.043, 7.914, 12.416], ["Al", 0.0, 9.942, 12.415], ["Al", 2.043, 9.937, 18.516], ["Sc", 0.0, 11.976, 14.439], ["Al", 2.043, 11.982, 16.471], ["Al", 0.0, 5.884, 12.417], ["Al", 2.043, 5.876, 18.516], ["Sc", 0.0, 11.964, 18.498], ["Al", 2.043, 11.983, 12.41], ["Sc", 0.0, 3.849, 14.439], ["Al", 2.043, 3.856, 16.479], ["Sc", 0.0, 7.906, 10.382], ["Al", 2.043, 7.911, 20.554], ["Al", 0.0, 9.938, 20.546], ["Al", 2.043, 9.946, 10.391], ["Al", 0.0, 14.012, 16.471], ["Al", 2.043, 14.021, 14.446], ["Sc", 0.0, 3.845, 18.504], ["Al", 2.043, 3.857, 12.407], ["Al", 0.0, 5.881, 20.549], ["Al", 2.043, 5.874, 10.39], ["Sc", 0.0, 11.971, 10.38], ["Al", 2.043, 11.954, 20.535], ["Al", 0.0, 14.016, 12.415], ["Al", 2.043, 14.001, 18.488], ["Al", 0.0, 1.822, 16.46], ["Al", 2.043, 1.829, 14.453], ["Sc", 0.0, 3.84, 10.373], ["Al", 2.043, 3.818, 20.551], ["Sc", 0.0, 7.922, 22.594], ["Al", 2.043, 7.921, 8.363], ["Al", 0.0, 9.927, 8.357], ["Al", 2.043, 9.945, 22.599], ["Al", 0.0, 13.984, 20.518], ["Al", 2.043, 14.018, 10.353], ["Al", 0.0, 1.832, 12.4], ["Al", 2.043, 1.805, 18.518], ["Sc", 0.0, 16.061, 14.457], ["Al", 2.043, 16.066, 16.479], ["Al", 0.0, 5.868, 8.365], ["Al", 2.043, 5.866, 22.59], ["Sc", 0.0, 11.964, 22.578], ["Al", 2.043, 11.984, 8.34], ["Sc", 0.0, 16.044, 18.499], ["Al", 2.043, 16.057, 12.4], ["Al", 0.0, 1.786, 20.542], ["Al", 2.043, 1.817, 10.367], ["Sc", 0.0, 3.854, 22.539], ["Al", 2.043, 3.835, 8.348], ["Sc", 0.0, -0.201, 14.436], ["Al", 2.043, -0.267, 16.463], ["Al", 0.0, 14.008, 8.323], ["Al", 2.043, 13.973, 22.556], ["Sc", 0.0, 16.006, 10.389], ["Al", 2.043, 16.022, 20.507], ["Sc", 0.0, 7.904, 6.332], ["Al", 2.043, 7.919, 24.659], ["Al", 0.0, 9.97, 24.68], ["Al", 2.043, 9.931, 6.266], ["Sc", 0.0, -0.174, 18.453], ["Al", 2.043, -0.153, 12.449], ["Al", 0.0, 18.146, 16.505], ["Al", 0.0, 5.876, 24.608], ["Al", 2.043, 18.126, 14.454], ["Al", 2.043, 5.917, 6.38], ["Sc", 0.0, 11.92, 6.361], ["Al", 2.043, 12.014, 24.672], ["Al", 0.0, 1.645, 8.176], ["Al", 2.043, 1.736, 22.621], ["Al", 0.0, 18.076, 12.412], ["Al", 2.043, 18.138, 18.549], ["Sc", 0.0, -0.189, 10.406], ["Al", 2.043, -0.337, 20.541], ["Sc", 0.0, 15.97, 22.504], ["Sc", 0.0, 3.875, 6.34], ["Al", 2.043, 16.088, 8.272], ["Al", 2.043, 3.757, 24.609], ["Al", 0.0, 14.134, 24.749], ["Al", 2.043, 14.007, 6.199], ["Al", 0.0, 18.215, 20.669], ["Al", 2.043, 18.077, 10.292], ["Al", 0.0, -2.305, 16.46], ["Al", 2.043, -2.284, 14.436], ["Sc", 0.0, 7.881, 26.701], ["Al", 2.043, 7.903, 4.249], ["Al", 0.0, 9.928, 4.229], ["Al", 0.0, -2.286, 12.421], ["Al", 2.043, 9.929, 26.609], ["Al", 2.043, -2.307, 18.456], ["Sc", 0.0, -0.283, 22.557], ["Al", 2.043, -0.136, 8.38], ["Al", 0.0, 1.767, 24.617], ["Al", 2.043, 1.849, 6.394], ["Al", 0.0, 5.891, 4.245], ["Al", 2.043, 5.82, 26.549], ["Sc", 0.0, 20.168, 14.419], ["Al", 2.043, 20.074, 16.465], ["Sc", 0.0, 12.013, 26.741], ["Al", 2.043, 11.924, 4.227], ["Sc", 0.0, 16.02, 6.255], ["Al", 2.043, 15.916, 24.522], ["Al", 0.0, 18.086, 8.3], ["Al", 2.043, 17.988, 22.451], ["Sc", 0.0, 20.208, 18.549], ["Al", 2.043, 20.016, 12.356], ["Al", 0.0, -2.28, 20.406], ["Al", 2.043, -2.175, 10.672], ["Sc", 0.0, 3.839, 26.581], ["Al", 2.043, 4.142, 4.355], ["Al", 0.0, 13.875, 4.254], ["Al", 2.043, 14.042, 26.588], ["Sc", 0.0, 20.05, 10.375], ["Al", 2.043, 20.053, 20.577]]}, "run_times": ["r²SCAN relaxation of a bulk crystal, in VASP (4 atoms): 21 s on 16 vCPUs (AMD EPYC).", "r²SCAN bands of a bulk crystal, in VASP (4 atoms): 249 s on 32 vCPUs (Intel Xeon).", "PBEsol relaxation of a bulk crystal, in VASP, 2 runs (4 atoms): 11 to 19 s each on 16 vCPUs (AMD EPYC).", "PBEsol bands of a bulk crystal, in VASP (4 atoms): 132 s on 32 vCPUs (AMD EPYC).", "RPBE relaxation of a bulk crystal, in VASP, 2 runs (4 atoms): 11 to 17 s each on 16 vCPUs (AMD EPYC).", "RPBE bands of a bulk crystal, in VASP (4 atoms): 50 s on 32 vCPUs (AMD EPYC).", "PBEsol relaxation of a wire, in VASP, 2 runs (120 atoms): 11,180 to 13,697 s each on 32 vCPUs (AMD EPYC).", "r²SCAN relaxation of a wire, in VASP (120 atoms): 16,552 s on 32 vCPUs (AMD EPYC).", "r²SCAN single point of a wire, in VASP, 2 runs (120 atoms): 10,742 to 25,413 s each on 32 vCPUs (AMD EPYC, Intel Xeon).", "r²SCAN bands of a wire, in VASP (120 atoms): 50,918 s on 32 vCPUs (Intel Xeon).", "r²SCAN single point of a bulk crystal, in VASP (4 atoms): 74 s on 16 vCPUs (AMD EPYC).", "PBEsol bands of a wire, in VASP (120 atoms): 32,399 s on 32 vCPUs (AMD EPYC).", "PBEsol single point of a bulk crystal, in VASP (4 atoms): 25 s on 16 vCPUs (AMD EPYC).", "RPBE bands of a wire, in VASP (120 atoms): 57,629 s on 32 vCPUs (AMD EPYC).", "RPBE single point of a bulk crystal, in VASP (4 atoms): 29 s on 16 vCPUs (Intel Xeon)."]}